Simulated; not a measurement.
{"formula": "Tl2Ti2O7", "space_group": "C2/m", "property": "electric field gradients and quadrupole couplings", "method": {"name": "r²SCAN", "program": "dft", "known_error": "In our tests on 74 crystals, 83 quadrupole couplings of various elements lay typically 10% from the measured ones, and within 25% four times in five, though small ones can be far off."}, "notes": ["The gradients are for atoms at rest. Vzz is the tensor's principal value of largest size. A coupling is the size of eQVzz/h, for the isotope's tabulated quadrupole moment Q (Stone, IAEA, INDC(NDS)-0833, 2021). A site's number counts its element's sites in the structure's order.", "Spin–orbit coupling is left out, which can move the gradients at and beside Tl. In our tests it moved some heavy elements' by next to nothing, and Bi's in Bi₂Se₃ by over half.", "We haven't compared a gradient at Tl with measurement, so the known error doesn't cover it.", "The remaining notes are on the crystal's structure and ground state.", "The gap in r²SCAN is typically 20 to 30% too narrow, by our tests."], "caution": "Some of these results are doubtful; see the notes after them.", "structure": {"cell": {"a": 6.656, "b": 9.317, "c": 5.272, "beta": 100.8}, "sites": [["Tl", "4g", 0, 0.309, 0], ["Ti", "4i", 0.2473, 0, 0.4038], ["O", "2c", 0, 0, 0.5], ["O", "4i", 0.4282, 0, 0.7189], ["O", "8j", 0.2345, 0.1658, 0.2134]], "relaxed_in": "r²SCAN", "starting_structure": "a calculated one, made by putting other elements into a structure from the Materials Project or the Crystallography Open Database and relaxing it with the learned potential PET-OMat"}, "values": {"sites": {"Tl": {"Vzz_1e21_V_per_m2": -9.05, "asymmetry": 0.62}, "Ti": {"Vzz_1e21_V_per_m2": 1.89, "asymmetry": 0.94, "Vzz_axis": "towards a neighbouring O", "isotope": "49Ti", "quadrupole_coupling_size_MHz": 11.3, "highest_NQR_line_MHz": 2.19}, "O1": {"Vzz_1e21_V_per_m2": 0.93, "asymmetry": 0.18, "isotope": "17O", "quadrupole_coupling_size_MHz": 0.577, "highest_NQR_line_MHz": 0.172}, "O2": {"Vzz_1e21_V_per_m2": -3.88, "asymmetry": 0.29, "isotope": "17O", "quadrupole_coupling_size_MHz": 2.4, "highest_NQR_line_MHz": 0.709}, "O3": {"Vzz_1e21_V_per_m2": -5.62, "asymmetry": 0.67, "isotope": "17O", "quadrupole_coupling_size_MHz": 3.48, "highest_NQR_line_MHz": 0.972}}}, "ground_state": {"method": "r²SCAN", "program": "dft", "energy_above_hull_meV_per_atom": 61, "magnetic_order": "none"}, "notes_on_the_results": {"notes": ["Where the asymmetry is near 1, Vzz's sign and axis say little."]}, "run_times": {"this_property": ["r²SCAN single point with electric field gradients (11 atoms, 240 k-points): 11 s on 4 vCPUs (Intel Xeon)."]}}